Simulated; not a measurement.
{"title": "First ligand exchange, on α-cristobalite SiO₂(101) with 4.9 single silanols per nm²: Si₂Cl₆ binds at O–H and loses Cl as HCl", "sort": "first ligand exchange", "process": "Steps of this sort occur in a precursor's half-cycle of atomic layer deposition. These molecules and this surface are one of many combinations that were calculated for comparison, and need not be a working process.", "equation": "O–H* + Si₂Cl₆ → O–Si(SiCl₃)Cl₂* + HCl", "notation": "A star marks what is bound to the surface. SiCl₃ is trichlorosilyl.", "surface": "α-cristobalite SiO₂(101) with 4.9 single silanols per nm²", "molecules": ["Si₂Cl₆, hexachlorodisilane (HCDS)", "HCl, hydrogen chloride"], "series": [{"series": "on several surfaces: Si₂Cl₆ binds at X–H and loses Cl as HCl", "what_changes": "the surface", "here": "α-cristobalite SiO₂(101) with 4.9 single silanols per nm²"}, {"series": "on α-cristobalite SiO₂(101) with 4.9 single silanols per nm²: a precursor of Si binds at O–H and loses Cl as HCl", "what_changes": "the rest of the precursor", "here": "Si₂Cl₆"}, {"series": "on α-cristobalite SiO₂(101) with 4.9 single silanols per nm²: Si₂Cl₆ binds at O–H and loses L as HL", "what_changes": "which ligand L reacts", "here": "Cl"}, {"series": "on α-cristobalite SiO₂(101) with 4.9 single silanols per nm²: Si₂Cl₆ binds at O–H and loses Cl as HCl, with or without a helper, whose own adsorption counts in energies from the gas", "what_changes": "the helping molecule", "here": "none"}, {"series": "on α-cristobalite SiO₂(101) with 4.9 single silanols per nm²: Si₂Cl₆ loses one Cl after another, the first as it arrives from the gas", "what_changes": "the number of ligands already lost", "here": 0}], "method": {"slab": "The slab was cut from the bulk crystal, with two sheets of tetrahedra. Its lowest layers are held at the bulk's places, and their cut bonds are capped with H. Its top was annealed with the learned potential PET-MAD-S 1.6, and r²SCAN+rVV10 then chose among several forms. The cell has r²SCAN+rVV10's own lattice constants. For this record DFT relaxed all but the 40 held atoms of the slab's 112 (Si₃₂H₁₆O₆₄), in a periodic cell of 12.86 by 12.86 Å at 99° (1.63 nm²) that is 27.5 Å high.", "dft": "Plane-wave PAW DFT in our DFT code, with a cutoff of 540 eV (around which the plane waves fade out), the Γ point alone, Gaussian smearing of 0.01 eV and a dipole correction. Each gas is one molecule in a box, at the same cutoff. Structures were converged on r²SCAN+rVV10's own forces, to 0.03 eV/Å unless a doubt says otherwise, by our optimiser, in which a learned potential only chooses the next point. Each energy is then a single point with a search for lower electronic states, magnetic ones included. The values in HSE06-D3(BJ), rev-vdW-DF2, RPBE and ωB97M-V are such single points on r²SCAN+rVV10's structures, and not those methods' own minima or saddles. RPBE has no dispersion term, so can put a state that dispersion binds, as it does a large adsorbed molecule, far too high.", "search": "Paths were searched with the potential PET-MAD (PET-MAD-S 1.6, learned from r²SCAN without spin), with D3(BJ) added. From 8 choices of reacting atoms it relaxed 257 poses with the bonds half made, tried to climb from 40 of them to saddles, and drove the bonds from 20 other starts, and found 50 paths, repeats included. The choices were of these sorts: at an OH bonded to one Si, with that group's own hydrogen; at an OH bonded to one Si, whose proton is passed on by an OH bonded to one Si. A second learned potential made 159 further searches for saddles and relaxed 200 poses of the adsorbed gas. 9 of the lowest paths were then tried in DFT. The record gives one that runs downhill from the gas if there is one, and otherwise the lowest, preferring those without side reactions. Each saddle has a negative curvature in DFT, and was followed down on both sides. A lower path, or another reaction altogether, may exist. Any barrier between the gas and the path's start wasn't searched for in DFT. For the product, DFT also began from a like step's form, with this step's elements put in and relaxed on a learned potential.", "clusters": "A value “on a cluster” is the slab's in ωB97M-V, plus the named method's less ωB97M-V's on H4Cl6OSi3, which is cut from each structure around the reacting atoms, with H on its 3 cut bonds. A gas is its own cluster. Those runs are our DFT code's, all-electron and scalar-relativistic, with the functionals in x2c-TZVPPall with added diffuse functions, and with no counterpoise correction. CCSD(T) is on restricted Hartree–Fock orbitals, with a frozen core and frozen natural orbitals, in x2c-TZVPPall, and MP2 adds the step to x2c-QZVPPall with diffuse functions, without extrapolating. Whatever the cluster leaves out, such as most of a molecule's binding by dispersion, stays the hybrid's. As a test of the cut, the change from r²SCAN+rVV10 to ωB97M-V in the barrier differs by 0.01 eV between cluster and slab, or 2% of that value.", "zero_point_terms": "They are harmonic, from the vibrations of 11 atoms at and around the reacting bonds, with all the others held. Each is for r²SCAN+rVV10's own states, and needn't suit a method whose value is between others.", "warnings": "The optimiser's points go through the program's interface for dynamics, which can warn of a trajectory's energy whenever the search jumps to an unrelated structure. A real change of electronic state at a given structure shows against its single point, and is then listed as a doubt."}, "known_errors": ["This sort of step missed our check against measurements. Against 4 measured apparent activation energies, of silanes with silica's OH and of water with Al–CH₃, with zero-point terms added, r²SCAN+rVV10 was off by 0.27 eV on average (31% of their mean size), and too low in 2. On the same structures the error was 0.26 eV (30%) in HSE06-D3(BJ), 0.28 eV (33%) in rev-vdW-DF2, 0.48 eV (56%) in RPBE. Of 5 differences over 0.3 eV between those cases, r²SCAN+rVV10 had the right sign in 3, and was off by 0.45 eV (55%) on average. One reference was measured in supercritical CO₂, and one is our slope through two measured rates. No barrier of a metal precursor, or on a nitride, was checked. As a rough test of energies, one molecule's ligand exchanges in r²SCAN+rVV10 released this share of a whole cycle's measured heat, which includes the film's condensation: 72% for Al₂O₃.", "In 97 random steps of this kind, searched with one potential, a second search with twice the tries found a path more than 0.1 eV lower, or one with no barrier, in 16, where barriers averaged 0.9 eV. Three slower ones hadn't ended, and neither search can find a mechanism that wasn't among its routes.", "On our structures, mostly of non-metals, VASP's single points repeated 133 of r²SCAN+rVV10's barriers to 0.008 eV on average (1% of their mean size), and 159 reaction energies to 0.012 eV (1%). A finer k-mesh moved such values by under 0.01 eV on average (under 1%), and by 0.17 eV at most.", "Energies are electronic ones, extrapolated to no smearing, with no zero-point, thermal or entropy terms and no spin–orbit coupling. They hold for this slab and coverage, and the slab's size wasn't varied for this case."], "reacting_bonds": {"site_and_mechanism": "at an OH bonded to one Si, with that group's own hydrogen", "bonds_to_form": ["H109–Cl119", "Si113–O105"], "bonds_to_break": ["O105–H109", "Si113–Cl119"]}, "outcome": "Two saddles were found on the path.", "values": [{"quantity": "barrier", "definition": "The energy of saddle 2 less that of the adsorbed complex. It's the path's largest rise from a minimum to a later saddle. The path itself starts 0.08 eV above the latter, and no barrier between those two was calculated.", "eV": {"r²SCAN+rVV10": 0.73, "CCSD(T) on a cluster": 0.88, "HSE06-D3(BJ)": 0.72, "rev-vdW-DF2": 0.73, "RPBE": 1.0, "ωB97M-V": 0.8}, "agreement": "The slab's 4 methods with dispersion span 0.08 eV, or 11% of r²SCAN+rVV10's value.", "zero_point_term_to_add_eV": {"r²SCAN+rVV10": -0.06}}, {"quantity": "saddle's energy from the gas", "definition": "The energy of saddle 2 less that of the reactants apart. It's negative where the saddle lies below the gas's level.", "eV": {"r²SCAN+rVV10": 0.13, "CCSD(T) on a cluster": 0.23, "HSE06-D3(BJ)": 0.04, "rev-vdW-DF2": 0.25, "RPBE": 1.51, "ωB97M-V": 0.14}, "agreement": "The slab's 4 methods with dispersion agree on the sign, and span 0.21 eV, or 162% of r²SCAN+rVV10's value. RPBE, without dispersion, has the same sign as r²SCAN+rVV10.", "zero_point_term_to_add_eV": {"r²SCAN+rVV10": -0.04}}, {"quantity": "reverse barrier", "definition": "The energy of saddle 2 less that of the path's end. It's the largest such rise on the way back from the path's end.", "eV": {"r²SCAN+rVV10": 0.89, "CCSD(T) on a cluster": 1.07, "HSE06-D3(BJ)": 0.9, "rev-vdW-DF2": 0.85, "RPBE": 1.03, "ωB97M-V": 0.97}, "agreement": "The slab's 4 methods with dispersion span 0.12 eV, or 13% of r²SCAN+rVV10's value.", "zero_point_term_to_add_eV": {"r²SCAN+rVV10": 0.01}}, {"quantity": "largest rise", "definition": "Each method's own largest rise from one state to a later one, between the reactants and the products, among the states that it calculated. In r²SCAN+rVV10 it's from the adsorbed complex to saddle 2.", "eV": {"r²SCAN+rVV10": 0.73, "CCSD(T) on a cluster": 0.88, "HSE06-D3(BJ)": 0.72, "rev-vdW-DF2": 0.73, "RPBE": 1.51, "ωB97M-V": 0.8}, "agreement": "The slab's 4 methods with dispersion span 0.08 eV, or 11% of r²SCAN+rVV10's value.", "zero_point_term_to_add_eV": {"r²SCAN+rVV10": -0.06}}, {"quantity": "adsorption energy", "definition": "The energy of the adsorbed complex less that of the reactants apart. It's negative where the gas binds, before it reacts. Only places near the reacting sites were searched.", "eV": {"r²SCAN+rVV10": -0.6, "CCSD(T) on a cluster": -0.65, "HSE06-D3(BJ)": -0.68, "rev-vdW-DF2": -0.48, "RPBE": 0.51, "ωB97M-V": -0.66}, "agreement": "The slab's 4 methods with dispersion agree on the sign, and span 0.20 eV, or 33% of r²SCAN+rVV10's value. RPBE, without dispersion, has the opposite sign to r²SCAN+rVV10.", "zero_point_term_to_add_eV": {"r²SCAN+rVV10": 0.02}}, {"quantity": "reaction energy", "definition": "The energy of the products apart less that of the reactants apart. It's negative where the step releases energy. The surface after was relaxed from this path's end, and may not be in its lowest form.", "eV": {"r²SCAN+rVV10": -0.57, "CCSD(T) on a cluster": -0.69, "HSE06-D3(BJ)": -0.7, "rev-vdW-DF2": -0.48, "RPBE": 0.16, "ωB97M-V": -0.64}, "agreement": "The slab's 4 methods with dispersion agree on the sign, and span 0.22 eV, or 39% of r²SCAN+rVV10's value. RPBE, without dispersion, has the opposite sign to r²SCAN+rVV10.", "zero_point_term_to_add_eV": {"r²SCAN+rVV10": -0.11}}, {"quantity": "reaction energy to the lowest product found", "definition": "The same equation's energy, to the lowest product found, which DFT relaxed from a form that this or a like step had reached. This case's series take this value. In it O100 is bonded to Si113 and Si76; Si113 is bonded to O100, Cl120, Cl118 and Si115. It's the lower of the two in r²SCAN+rVV10, but in RPBE the product of the plain reaction energy lies lower.", "eV": {"r²SCAN+rVV10": -0.65, "HSE06-D3(BJ)": -0.78, "rev-vdW-DF2": -0.55, "RPBE": 0.24, "ωB97M-V": -0.72}, "agreement": "The slab's 4 methods with dispersion agree on the sign, and span 0.23 eV, or 35% of r²SCAN+rVV10's value. RPBE, without dispersion, has the opposite sign to r²SCAN+rVV10."}, {"quantity": "reaction energy before anything leaves", "definition": "The energy of the path's end less that of the reactants apart.", "eV": {"r²SCAN+rVV10": -0.75, "CCSD(T) on a cluster": -0.84, "HSE06-D3(BJ)": -0.86, "rev-vdW-DF2": -0.61, "RPBE": 0.49, "ωB97M-V": -0.83}, "agreement": "The slab's 4 methods with dispersion agree on the sign, and span 0.25 eV, or 33% of r²SCAN+rVV10's value. RPBE, without dispersion, has the opposite sign to r²SCAN+rVV10.", "zero_point_term_to_add_eV": {"r²SCAN+rVV10": -0.05}}, {"quantity": "desorption energy of what leaves", "definition": "The energy of the products apart less that of the path's end. It includes the surface's relaxation afterwards, and no barrier to it was searched for.", "eV": {"r²SCAN+rVV10": 0.18, "CCSD(T) on a cluster": 0.14, "HSE06-D3(BJ)": 0.16, "rev-vdW-DF2": 0.12, "RPBE": -0.32, "ωB97M-V": 0.19}, "agreement": "The slab's 4 methods with dispersion agree on the sign, and span 0.07 eV, or 39% of r²SCAN+rVV10's value. RPBE, without dispersion, has the opposite sign to r²SCAN+rVV10.", "zero_point_term_to_add_eV": {"r²SCAN+rVV10": -0.05}}], "rate_constants": {"about": "log₁₀ of rates in s⁻¹ over one saddle at one site, by harmonic transition-state theory. Each takes its method's energies, and r²SCAN+rVV10's quantum vibrations of the atoms that the zero-point terms cover, with those under 50 cm⁻¹ raised to that. The spread is that of the methods with dispersion. It isn't the whole error, since tunnelling, other paths, anharmonic motion and the other atoms' entropy are left out. None is given where a barrier is too low for the theory, or from a molecule that the method binds by under 3kT. They haven't been checked against measurements, and aren't rates of growth or etching.", "tables": [{"of": "From the gas over saddle 2. It's for a free site and an ideal gas at 1 Torr, and holds while adsorbed molecules mostly desorb again. None is given where they would mostly fill the site.", "rates": [{"celsius": 100, "log10_per_second": {"r²SCAN+rVV10": -2.5, "CCSD(T) on a cluster": -3.9, "HSE06-D3(BJ)": -1.3, "rev-vdW-DF2": -4.1, "RPBE": -21.2, "ωB97M-V": -2.7}, "spread_in_decades": 2.8}, {"celsius": 200, "log10_per_second": {"r²SCAN+rVV10": -2.2, "CCSD(T) on a cluster": -3.2, "HSE06-D3(BJ)": -1.2, "rev-vdW-DF2": -3.4, "RPBE": -16.9, "ωB97M-V": -2.3}, "spread_in_decades": 2.2}, {"celsius": 300, "log10_per_second": {"r²SCAN+rVV10": -1.9, "CCSD(T) on a cluster": -2.8, "HSE06-D3(BJ)": -1.1, "rev-vdW-DF2": -2.9, "RPBE": -14.0, "ωB97M-V": -2.0}, "spread_in_decades": 1.8}, {"celsius": 400, "log10_per_second": {"r²SCAN+rVV10": -1.7, "CCSD(T) on a cluster": -2.5, "HSE06-D3(BJ)": -1.0, "rev-vdW-DF2": -2.6, "RPBE": -12.0, "ωB97M-V": -1.8}, "spread_in_decades": 1.6}]}, {"of": "From the adsorbed complex over saddle 2. The molecule can desorb instead, so this doesn't rank gases by how readily they react.", "rates": [{"celsius": 100, "log10_per_second": {"r²SCAN+rVV10": 2.7, "CCSD(T) on a cluster": 0.7, "HSE06-D3(BJ)": 2.9, "rev-vdW-DF2": 2.8, "RPBE": null, "ωB97M-V": 1.8}, "spread_in_decades": 2.2}, {"celsius": 200, "log10_per_second": {"r²SCAN+rVV10": 4.6, "CCSD(T) on a cluster": 3.0, "HSE06-D3(BJ)": 4.8, "rev-vdW-DF2": 4.6, "RPBE": null, "ωB97M-V": 3.9}, "spread_in_decades": 1.8}, {"celsius": 300, "log10_per_second": {"r²SCAN+rVV10": 5.8, "CCSD(T) on a cluster": 4.5, "HSE06-D3(BJ)": 6.0, "rev-vdW-DF2": 5.8, "RPBE": null, "ωB97M-V": 5.2}, "spread_in_decades": 1.5}, {"celsius": 400, "log10_per_second": {"r²SCAN+rVV10": 6.7, "CCSD(T) on a cluster": 5.6, "HSE06-D3(BJ)": 6.8, "rev-vdW-DF2": 6.7, "RPBE": null, "ωB97M-V": 6.2}, "spread_in_decades": 1.2}]}, {"of": "Backwards from the path's end over saddle 2. The molecule can desorb instead, so this doesn't rank gases by how readily they react.", "rates": [{"celsius": 100, "log10_per_second": {"r²SCAN+rVV10": -0.4, "CCSD(T) on a cluster": null, "HSE06-D3(BJ)": -0.7, "rev-vdW-DF2": null, "RPBE": null, "ωB97M-V": -1.6}}, {"celsius": 200, "log10_per_second": {"r²SCAN+rVV10": 2.1, "CCSD(T) on a cluster": null, "HSE06-D3(BJ)": null, "rev-vdW-DF2": null, "RPBE": null, "ωB97M-V": 1.1}}]}]}, "states": {"about": "All of these are r²SCAN+rVV10's, unless a key names another method. An atom's number is its place in the cell, and a bonded neighbour is any atom within about 1.3 times the sum of the covalent radii, which at a saddle can be a mere contact. Energies count from the surface before the step, with any arriving gas far away. An imaginary wavenumber is from DFT's curvature along a direction that the optimiser's model gave, so its size is a lower limit. Stiff vibrations are the harmonic ones above 1300 cm⁻¹, of the atoms around the reacting bonds alone. Bader's charges are left out where their basins were doubtful, and on a slab with covalent bonds between like atoms, where their signs can mislead. Löwdin's are on another scale, and are too positive by the electrons that their orbitals miss, as their mean shows. A slab's gap and edges are those of the whole thin slab at its k-points, surface states and underside included, so they aren't the material's own. Where a molecule has no bound empty level, its LUMO is a state of its box. The dipole is the whole cell's, and is positive where its positive end is on top.", "in_order": [{"state": "the surface before the step", "is": "a minimum", "lengths_Å": {"O105–H109": 0.96}, "stiff_vibrations_per_cm": [3799], "bonded_neighbours_Å": {"O105": "H109 0.96, Si81 1.63", "H109": "O105 0.96"}, "bader_charges_e": {"O105": -1.45, "H109": 0.62}, "loewdin_charges_e": {"O105": -0.77, "H109": 0.43, "mean of all atoms": 0.07}, "gap_eV": {"r²SCAN+rVV10": 6.72, "HSE06-D3(BJ)": 7.77}, "band_edges_from_the_vacuum_eV": {"r²SCAN+rVV10": {"highest_filled": -8.31, "lowest_empty": -1.59}, "HSE06-D3(BJ)": {"highest_filled": -9.17, "lowest_empty": -1.4}}, "dipole_e_Å": -0.08}, {"state": "the arriving gas", "is": "a molecule of Si₂Cl₆", "lengths_Å": {"Si113–Cl119": 2.03}, "bonded_neighbours_Å": {"Si113": "Cl120 2.03, Cl118 2.03, Cl119 2.03, Si115 2.33", "Cl119": "Si113 2.03"}, "bader_charges_e": {"Si113": 2.27, "Cl119": -0.76}, "loewdin_charges_e": {"Si113": 0.91, "Cl119": -0.2, "mean of all atoms": 0.08}, "homo_lumo_gap_eV": {"r²SCAN+rVV10": 6.07, "HSE06-D3(BJ)": 6.81}}, {"state": "the adsorbed complex", "is": "a minimum off the path, the lowest that was found with the gas whole, which may lie at another site", "energy_eV": -0.6, "lengths_Å": {"Si113–Cl119": 2.04, "Cl117–H110": 2.65, "Cl117–H102": 2.74}, "stiff_vibrations_per_cm": [3799], "bonded_neighbours_Å": {"H102": "O98 0.97", "H110": "O106 0.96", "Si113": "Cl120 2.03, Cl118 2.04, Cl119 2.04, Si115 2.36", "Cl117": "Si115 2.05", "Cl119": "Si113 2.04"}, "bader_charges_e": {"H102": 0.62, "H110": 0.62, "Si113": 2.31, "Cl117": -0.76, "Cl119": -0.76, "sum over the atoms from the gas": 0.02}, "loewdin_charges_e": {"H102": 0.41, "H110": 0.42, "Si113": 0.9, "Cl117": -0.2, "Cl119": -0.2, "mean of all atoms": 0.07}, "gap_eV": {"r²SCAN+rVV10": 5.88, "HSE06-D3(BJ)": 6.66}, "dipole_e_Å": -0.1}, {"state": "the path's start", "is": "a minimum", "energy_eV": -0.52, "lengths_Å": {"H109–Cl119": 3.17, "Si113–O105": 3.5, "O105–H109": 0.96, "Si113–Cl119": 2.03}}, {"state": "saddle 1", "is": "a saddle", "energy_eV": 0.1, "lengths_Å": {"H109–Cl119": 2.29, "Si113–O105": 1.98, "O105–H109": 0.98, "Si113–Cl119": 2.14}, "angles_deg": {"O105–H109–Cl119": 102, "Si113–Cl119–H109": 68, "H109–O105–Si113": 109, "Cl119–Si113–O105": 81}, "imaginary_wavenumber_per_cm": 49, "stiff_vibrations_per_cm": [3521], "bonded_neighbours_Å": {"O105": "H109 0.98, Si81 1.70, Si113 1.98", "H109": "O105 0.98", "Si113": "O105 1.98, Cl120 2.09, Cl119 2.14, Cl118 2.15, Si115 2.34", "Cl119": "Si113 2.14"}, "bader_charges_e": {"O105": -1.51, "H109": 0.66, "Si113": 2.4, "Cl119": -0.74}, "loewdin_charges_e": {"O105": -0.68, "H109": 0.43, "Si113": 0.96, "Cl119": -0.27, "mean of all atoms": 0.07}, "gap_eV": {"r²SCAN+rVV10": 5.02, "HSE06-D3(BJ)": 5.91}, "dipole_e_Å": -0.5}, {"state": "intermediate 1", "is": "a minimum", "energy_eV": -0.01, "lengths_Å": {"H109–Cl119": 2.39, "Si113–O105": 1.82, "O105–H109": 0.99, "Si113–Cl119": 2.21}}, {"state": "saddle 2", "is": "a saddle", "energy_eV": 0.13, "lengths_Å": {"H109–Cl119": 1.77, "Si113–O105": 1.76, "O105–H109": 1.07, "Si113–Cl119": 2.57}, "angles_deg": {"O105–H109–Cl119": 136, "Si113–Cl119–H109": 56, "H109–O105–Si113": 96, "Cl119–Si113–O105": 73}, "imaginary_wavenumber_per_cm": 175, "stiff_vibrations_per_cm": [2173], "bonded_neighbours_Å": {"O105": "H109 1.07, Si81 1.71, Si113 1.76", "H109": "O105 1.07", "Si113": "O105 1.76, Cl120 2.03, Cl118 2.11, Cl119 2.57, Si115 2.34", "Cl119": "Si113 2.57"}, "bader_charges_e": {"O105": -1.57, "H109": 0.62, "Si113": 2.26, "Cl119": -0.65}, "loewdin_charges_e": {"O105": -0.69, "H109": 0.38, "Si113": 1.02, "Cl119": -0.41, "mean of all atoms": 0.07}, "gap_eV": {"r²SCAN+rVV10": 5.15, "HSE06-D3(BJ)": 6.05}, "dipole_e_Å": -0.35}, {"state": "the path's end", "is": "a minimum", "energy_eV": -0.75, "lengths_Å": {"H109–Cl119": 1.29, "Si113–O105": 1.62, "O105–H109": 3.11, "Si113–Cl119": 3.6}, "stiff_vibrations_per_cm": [2801], "bonded_neighbours_Å": {"O105": "Si113 1.62, Si81 1.63", "H109": "Cl119 1.29", "Si113": "O105 1.62, Cl120 2.02, Cl118 2.07, Si115 2.36", "Cl119": "H109 1.29"}, "bader_charges_e": {"O105": -1.67, "H109": 0.35, "Si113": 2.46, "Cl119": -0.35}, "loewdin_charges_e": {"O105": -0.8, "H109": 0.28, "Si113": 1.1, "Cl119": -0.2, "mean of all atoms": 0.07}, "gap_eV": {"r²SCAN+rVV10": 6.01, "HSE06-D3(BJ)": 6.82}, "dipole_e_Å": -0.16}, {"state": "the surface after the step", "is": "a minimum", "lengths_Å": {"Si113–O105": 1.6}, "bonded_neighbours_Å": {"O105": "Si113 1.60, Si81 1.62", "Si113": "O105 1.60, Cl120 2.02, Cl118 2.05, Si115 2.34"}, "loewdin_charges_e": {"O105": -0.81, "Si113": 1.13, "mean of all atoms": 0.07}, "gap_eV": {"r²SCAN+rVV10": 6.04, "HSE06-D3(BJ)": 6.83}, "band_edges_from_the_vacuum_eV": {"r²SCAN+rVV10": {"highest_filled": -7.85, "lowest_empty": -1.81}, "HSE06-D3(BJ)": {"highest_filled": -8.4, "lowest_empty": -1.58}}, "dipole_e_Å": -0.02}, {"state": "the leaving gas", "is": "a molecule of HCl", "lengths_Å": {"H109–Cl119": 1.28}, "stiff_vibrations_per_cm": [2969], "bonded_neighbours_Å": {"H109": "Cl119 1.28", "Cl119": "H109 1.28"}, "bader_charges_e": {"H109": 0.29, "Cl119": -0.29}, "loewdin_charges_e": {"H109": 0.28, "Cl119": -0.19, "mean of all atoms": 0.05}, "homo_lumo_gap_eV": {"r²SCAN+rVV10": 7.77, "HSE06-D3(BJ)": 8.29}}]}, "structures": {"about": "Positions in Å of the reacting groups and the atoms that hold them, with the vacuum along +z. The slab is periodic in its plane, so two bonded atoms may be printed a cell apart. The minima and saddles are r²SCAN+rVV10's.", "the path's start": "Si81 5.07 12.27 12.79; O105 4.99 11.66 14.28; H109 4.28 11.04 14.48; Si113 5.23 14.02 16.86; Cl114 8.50 15.23 16.45; Si115 7.50 13.46 16.76; Cl116 7.99 12.73 18.59; Cl117 8.13 12.16 15.33; Cl118 4.58 14.96 15.17; Cl119 4.03 12.44 17.31; Cl120 5.14 15.35 18.39", "saddle 1": "Si81 5.09 12.25 12.74; O105 4.97 11.55 14.28; H109 4.99 10.57 14.31; Si113 5.11 12.25 16.13; Cl114 7.77 14.77 15.93; Si115 7.37 12.80 16.36; Cl116 7.95 12.43 18.27; Cl117 8.57 11.70 15.10; Cl118 4.32 14.03 15.21; Cl119 5.20 10.15 16.55; Cl120 4.18 12.68 17.94", "saddle 2": "Si81 5.12 12.27 12.72; O105 4.94 11.70 14.31; H109 5.31 10.75 14.64; Si113 5.20 12.52 15.84; Cl114 7.91 14.91 16.21; Si115 7.44 12.92 16.41; Cl116 7.76 12.39 18.34; Cl117 8.76 11.95 15.18; Cl118 4.57 14.42 15.18; Cl119 6.04 10.10 16.12; Cl120 3.80 12.15 17.25", "the path's end": "Si81 5.08 12.32 12.79; O105 4.89 11.83 14.34; H109 5.24 9.03 15.64; Si113 5.01 12.71 15.69; Cl114 7.90 14.78 16.20; Si115 7.25 12.84 16.40; Cl116 7.47 12.30 18.34; Cl117 8.50 11.73 15.22; Cl118 4.44 14.66 15.31; Cl119 5.98 9.37 16.64; Cl120 3.74 12.02 17.11"}, "run_times": ["search for the step's paths with the learned potential PET-MAD and D3(BJ) (120 atoms): 3,744 s on 16 vCPUs (Intel Xeon).", "first guesses at the step's saddles with the learned potential PET-MAD and D3(BJ) (120 atoms): 275 s on 16 vCPUs (Intel Xeon).", "searches for saddles and their ends with a learned potential, and not DFT, 3 runs (120 atoms): 27 to 358 s each on one shared H100.", "turning groups about their bonds, with no energies: 2 s on 4 vCPUs (Intel Xeon).", "relaxations with a learned potential, and not DFT, 2 runs (118 to 120 atoms): 39 to 41 s each on one shared H100.", "checks of the proposed structures with the learned potential PET-MAD and D3(BJ), 2 runs (120 atoms): 32 to 726 s each on 8 vCPUs (AMD EPYC, Intel Xeon).", "r²SCAN+rVV10 relaxation in our DFT code, with the learned potential PET-MAD choosing the steps, 11 runs (112 to 120 atoms): 40 to 98 s each on 16 vCPUs (AMD EPYC, AMD EPYC 9755).", "r²SCAN+rVV10 single point in our DFT code, with a search for lower electronic states, 16 runs (112 to 120 atoms): 43 to 128 s each on 16 vCPUs (AMD EPYC, AMD EPYC 9755, Intel Xeon).", "r²SCAN+rVV10 relaxation of a molecule in our DFT code, with the learned potential PET-MAD choosing the steps, 2 runs (2 to 8 atoms): 18 to 24 s each on 8 vCPUs (AMD EPYC, Intel Xeon).", "r²SCAN+rVV10 single point of a molecule in our DFT code, with a search for lower electronic states, 2 runs (2 to 8 atoms): 25 to 27 s each on 8 vCPUs (AMD EPYC, Intel Xeon).", "r²SCAN+rVV10 search for saddles and their ends in our DFT code, with the learned potential PET-MAD choosing the steps (120 atoms): 1,053 s on 16 vCPUs (AMD EPYC).", "search for the lowest product with the learned potential PET-MAD and D3(BJ) (120 atoms): 592 s on 16 vCPUs (AMD EPYC).", "rev-vdW-DF2 single point in our DFT code, with a search for lower electronic states, 2 runs (112 to 118 atoms): 34 to 109 s each on 16 vCPUs (AMD EPYC, AMD EPYC 9755).", "RPBE single point in our DFT code, with a search for lower electronic states, 2 runs (112 to 118 atoms): 29 to 57 s each on 16 vCPUs (AMD EPYC, AMD EPYC 9755).", "HSE06-D3(BJ) single point in our DFT code, with a search for lower electronic states (118 atoms): 14 s on one H100.", "ωB97M-V single point in our DFT code, with a search for lower electronic states (118 atoms): 36 s on one H100.", "rev-vdW-DF2 single point of a molecule in our DFT code, with a search for lower electronic states, 2 runs (2 to 8 atoms): 18 to 36 s each on 8 vCPUs (Intel Xeon).", "RPBE single point of a molecule in our DFT code, with a search for lower electronic states, 2 runs (2 to 8 atoms): 11 to 17 s each on 8 vCPUs (Intel Xeon).", "HSE06-D3(BJ) single point of a molecule in our DFT code, with a search for lower electronic states (8 atoms): 10 s on one H200.", "ωB97M-V single point of a molecule in our DFT code, with a search for lower electronic states (8 atoms): 16 s on one H200.", "HSE06-D3(BJ) single point of a molecule in our DFT code, with a search for lower electronic states (2 atoms): 22 s on 8 vCPUs (Intel Xeon).", "ωB97M-V single point of a molecule in our DFT code, with a search for lower electronic states (2 atoms): 53 s on 8 vCPUs (Intel Xeon).", "HSE06-D3(BJ) single point in our DFT code, with a search for lower electronic states (112 atoms): 18 s on one H200.", "ωB97M-V single point in our DFT code, with a search for lower electronic states (112 atoms): 29 s on one H200.", "rev-vdW-DF2 single points on 5 structures in our DFT code, with a search for lower electronic states (120 atoms): 171 s on 16 vCPUs (AMD EPYC).", "RPBE single points on 5 structures in our DFT code, with a search for lower electronic states (120 atoms): 121 s on 16 vCPUs (AMD EPYC).", "HSE06-D3(BJ) single points on 5 structures in our DFT code, with a search for lower electronic states (120 atoms): 73 s on one H200.", "ωB97M-V single points on 5 structures in our DFT code, with a search for lower electronic states (120 atoms): 175 s on one H200.", "r²SCAN+rVV10 force constants by finite differences in our DFT code, 6 runs (112 to 120 atoms): 117 to 828 s each on 16 vCPUs (AMD EPYC, Intel Xeon).", "r²SCAN+rVV10 force constants by finite differences in our DFT code, 2 runs (2 to 8 atoms): 47 to 246 s each on 8 vCPUs (Intel Xeon).", "single points of a molecule or a capped cluster in HSE06-D3(BJ), ωB97M-V, r²SCAN+rVV10, in a triple-zeta basis, in our DFT code, 8 runs (2 to 14 atoms): 4 to 55 s each on 8 vCPUs (AMD EPYC, Intel Xeon).", "CCSD(T) of a molecule or a capped cluster in a triple-zeta basis, with MP2 in a quadruple-zeta one, in our DFT code, 2 runs (2 to 6 atoms): 7 to 8 s each on 8 vCPUs (AMD EPYC, Intel Xeon).", "CCSD(T) of a molecule or a capped cluster in a triple-zeta basis, with MP2 in a quadruple-zeta one, in our DFT code (8 atoms): 29 s on 16 vCPUs (AMD EPYC).", "CCSD(T) of a molecule or a capped cluster in a triple-zeta basis, with MP2 in a quadruple-zeta one, in our DFT code, 5 runs (12 to 14 atoms): 27 to 60 s each on 32 vCPUs (AMD EPYC)."]}